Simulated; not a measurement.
{"formula": "CuHgMn2O6", "space_group": "C2/m", "property": "refractive index and optical absorption", "method": {"name": "r²SCAN+U by independent particles, moved to HSE06's gap, without excitons, local fields, phonons or spin–orbit coupling", "program": "dft", "known_error": "We have no test on magnets, and in our tests on 54 other crystals with direct gaps over 1.2 eV, it missed the refractive index measured below the gap by 3% on average."}, "notes": ["The onsets share the error of HSE06's gap. In our tests on 44 magnetic insulators of 3d metals, HSE06 missed the measured gap, mostly an edge of absorption, by 0.7 eV on average, and was usually too wide.", "The remaining notes are on the crystal's structure and ground state.", "r²SCAN binds monovalent Cu in oxides too weakly against divalent Cu and the metal, by about 0.1 eV for each Cu atom in our test against measurement. So it makes Cu₂O unstable against CuO and Cu, though the real one is stable.", "r²SCAN+U can choose the wrong magnetic order, or give one to a crystal that really has none."], "caution": "Some of these results are doubtful; see the notes after them.", "values": {"refractive_index_at_long_wavelengths": 2.21, "electronic_permittivity": 4.9, "refractive_index_at_589_nm": 2.34, "refractive_index_at_589_nm_by_polarisation": {"along c": 2.16, "along b": 2.4, "perpendicular to the bc plane": 2.44}, "birefringence_at_long_wavelengths": 0.246, "birefringence_at_589_nm": 0.287, "abbe_number": null, "onset_of_direct_absorption_at_1_per_μm_eV": 3.08, "onset_above_band_gap_eV": 0.82, "onset_of_direct_absorption_at_10_per_μm_eV": 3.65, "direct_absorption_at_589_nm_per_μm": 0, "efficiency_of_an_ideal_solar_cell_0.5_μm_thick_by_direct_absorption_percent": 4.4}, "structure": {"cell": {"a": 14.701, "b": 2.892, "c": 7.208, "beta": 110.77}, "sites": [["Cu", "2a", 0, 0, 0], ["Hg", "2c", 0, 0, 0.5], ["Mn", "4i", 0.337, 0, 0.1181], ["O", "4i", 0.14, 0, 0.6942], ["O", "4i", 0.1977, 0, 0.0669], ["O", "4i", 0.4653, 0, 0.1401]], "relaxed_in": "r²SCAN+U (U = 1.7 eV on Mn)", "starting_structure": "a calculated one, made by putting other elements into a structure from the Materials Project or the Crystallography Open Database and relaxing it with the learned potential PET-OMat"}, "ground_state": {"method": "r²SCAN+U", "program": "dft", "energy_above_hull_meV_per_atom": 33, "magnetic_order": "antiferromagnetic"}, "notes_on_the_results": {"notes": ["Every transition is moved up by 1.48 eV, which makes the least direct gap 2.62 eV, as in HSE06. The band gap in HSE06 is 2.26 eV, and without phonons nothing is absorbed between the two.", "The transition across r²SCAN+U's least direct gap is forbidden or nearly so: its Kane energy 2|p|²/m is under 0.01 eV. No transition at that point up to 3.0 eV higher has a mean Kane energy of 1 eV.", "Direct absorption that is under 1 per μm, but can still matter in a thick piece, begins at the least direct gap of 2.62 eV.", "Some polarisation reaches 1 per μm at 2.82 eV, but from 2.89 to 3.06 eV none does, and only at 3.12 eV do they all. The first polarisation lies at 33° from c and the last along a, 76° apart. In between, the strongest absorption falls back to 0.80 per μm, at 3.01 eV.", "Up to 10 eV, the mean ε₂, smoothed by 0.1 eV, has peaks of 4.6 at 4.2 eV and 7.3 at 5.4 eV.", "The mean index rises by 0.1126 from 656 to 486 nm, for an Abbe number of 11.9, which doesn't count, since the crystal absorbs at or near those wavelengths.", "Sunlight (AM1.5G) offers 9.5 mA/cm² above the band gap of 2.26 eV, of which a film 500 nm thick on a mirror, with no reflection at its front, absorbs 2.5 by direct transitions. With only the radiative loss of a perfect absorber with that gap, a film's efficiency would be 4.4%. With so indirect a gap a real film also absorbs with a phonon's help, as silicon does, and could be far more efficient. That is as uncertain as the absorption near the edge.", "The shift exceeds the gap that it corrects, so the strength of the absorption near the edge is uncertain. Where that absorption is strong, the index is uncertain too, even at long wavelengths. In a magnet one shift for all transitions is crude, and those within an ion's own shell, which colour many such crystals, are missing. If p, d or f levels of Hg form a band edge, spin–orbit coupling mixes them, which can brighten a weak or forbidden transition, though not one that parity forbids, and can shrink the spread between polarisations.", "A weaker band lies below the main absorption, and the onset at 1 per μm may be either's.", "The remaining notes are on the crystal's structure and ground state.", "The crystal has moments on Cu, which has no U, and in our tests on such compounds the gap in r²SCAN+U was typically a third of HSE06's."]}, "run_times": {"this_property": ["HSE06 single point with band energies (20 atoms, 40 k-points, bands at 7 k-points, spin-polarised): 3.5 min on 16 vCPUs (Intel Xeon).", "r²SCAN+U single point with independent-particle optics (20 atoms, 150 k-points, 75-point k-mesh for the optics, 187 bands, k·p interpolation between the k-points, spin-polarised): 2.2 min on 16 vCPUs (Intel Xeon).", "r²SCAN+U single point with independent-particle optics (20 atoms, 150 k-points, 1 k-point for the optics, 47 empty bands, spin-polarised): 44 s on 16 vCPUs (Intel Xeon).", "Together these used 1.7 vCPU-hours."]}}